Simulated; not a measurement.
{"formula": "CaSn2Bi2", "space_group": "R-3m", "property": "Mössbauer parameters", "of": {"nucleus": "119Sn"}, "method": {"name": "r²SCAN+rVV10", "program": "dft", "known_error": "In our tests its isomer shifts missed 27 measured ones by 0.12 mm/s on average, and its splittings were typically a quarter off, and too large for tin(II)."}, "notes": ["The parameters are for atoms at rest. Velocities are for the γ ray of 23.87 keV. The splitting has the sign of eQVzz, for the excited level's tabulated quadrupole moment Q of −132 mb (Stone, IAEA, INDC(NDS)-0833, 2021).", "The isomer shift is against CaSnO₃ or SnO₂, from the density at the nucleus by a straight line that is fitted to the measured shifts of 27 sites. How well it ranks similar crystals hasn't been tested.", "Spin–orbit coupling is left out, which can move the gradients at and beside Sn and Bi. In our tests it moved some heavy elements' by next to nothing, and Bi's in Bi₂Se₃ by over half."], "structure": {"cell": {"a": 4.515, "c": 27.139}, "sites": [["Ca", "3a", 0, 0, 0], ["Sn", "6c", 0, 0, 0.2039], ["Bi", "6c", 0, 0, 0.4058]], "relaxed_in": "r²SCAN+rVV10", "starting_structure": "a calculated one from the Alexandria database"}, "values": {"sites": {"Sn": {"isomer_shift_mm_per_s": 2.79, "quadrupole_splitting_mm_per_s": 0.26, "Vzz_1e21_V_per_m2": -3.15, "asymmetry": 0, "Vzz_axis": "along c"}}}, "ground_state": {"method": "r²SCAN+rVV10", "program": "dft", "energy_above_hull_meV_per_atom": 56, "magnetic_order": "none"}, "notes_on_the_results": {"notes": ["By Löwdin's projections, Sn's valence shell holds 1.66 s and 2.26 p electrons, of which the p orbital along the axis of Vzz holds 0.79 electrons, and the two across it 0.73 each on average. These counts move charge from anions to cations, so they compare only between sites with like neighbours, and to about 0.03 electron. In our tests an imbalance of under 0.2 electron followed the gradient poorly. In a few test crystals an s electron was worth about +3.6 mm/s of shift, and a p electron −0.4."]}, "run_times": {"this_property": ["r²SCAN+rVV10 single point with electric field gradients, 2 runs (5 atoms): 13 s (1,372 k-points) and 20 s (2,700 k-points) on 16 vCPUs (Intel Xeon).", "r²SCAN+rVV10 single point (5 atoms, 722 k-points): 33 s on 4 vCPUs (Intel Xeon).", "Together these used 11 vCPU-minutes."]}}